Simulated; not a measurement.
{"formula": "AmO2(IO3)2", "space_group": "P2_1/c", "property": "magnetic ground state among collinear orders", "method": {"name": "r²SCAN+rVV10", "program": "dft", "known_error": "On compounds of Ce, Yb and the actinides in our tests, it told rightly whether a magnet has a net moment or is an antiferromagnet in 29 of 41, and gave moments to 30 of 43 that have no magnetic order."}, "notes": ["The moments are spins alone, and a site's is that within a sphere whose radius is about 0.4 of its atom's shortest bond.", "A label such as O2 counts that element's sites, in the structure's order.", "The values with spin–orbit coupling rest on a further run, with no atom moved and the spins started along c. All the others leave it out.", "Nearly all the compounds of Am from which the hull is built are copies of like elements' compounds, so a missing competing phase is likelier than usual.", "A partly filled 5f shell has several states in r²SCAN, and a calculation can end in one that is up to 0.1 eV per atom above the lowest, with another gap and another ranking of the magnetic orders. In our tests against measurement, r²SCAN bound trivalent americium too weakly, by about 0.8 eV for each Am atom, and tetravalent by 0.4. So it can make americium divalent where it really isn't.", "The moments on americium are the spins alone, without the orbital moment. In trivalent americium, the usual kind, the orbital moment cancels the spin, so americium may really have no moment.", "r²SCAN puts the filled 5f levels of americium too high and the empty ones too low, so the real gap may be much wider than r²SCAN's, as it was by 1.5 to 2 eV in our tests of three dioxides.", "With spin–orbit coupling a gap in r²SCAN+rVV10 is usually too narrow, so it needn't be nearer the real one than the gap without."], "caution": "Some of these results are doubtful; see the notes after them.", "values": {"magnetic_order": "antiferromagnetic", "kind_of_order_is_decided_in_this_method": true, "net_moment_μB_per_formula_unit": 0.0, "site_moments_μB": {"Am": [2.59, -2.59], "O2": [0.17, -0.17]}, "with_spin_orbit": {"sizes_of_spin_moments_μB": {"Am": 2.45, "O": {"from": 0.0, "to": 0.15}}}, "without_it_on_the_same_k_points": {"sizes_of_spin_moments_μB": {"Am": 2.59, "O": {"from": 0.0, "to": 0.17}}}, "list_of_orders": [{"order": "the ground state's order (spins opposed in all of the Am–Am pairs at 4.20 Å, all at 5.06 Å and all at 8.94 Å)", "energy_meV_per_magnetic_atom": -1.4}, {"order": "spins opposed in all of the Am–Am pairs at 4.20 Å, all at 5.06 Å and half at 8.94 Å", "energy_meV_per_magnetic_atom": -1.4}, {"order": "spins opposed in all of the Am–Am pairs at 4.20 Å, all at 5.06 Å and none at 8.94 Å", "energy_meV_per_magnetic_atom": -1.4}, {"order": "spins opposed in all of the Am–Am pairs at 4.20 Å, none at 5.06 Å and half at 8.94 Å", "energy_meV_per_magnetic_atom": -1.1}, {"order": "parallel spins", "energy_meV_per_magnetic_atom": 0}]}, "structure": {"cell": {"a": 4.2, "b": 17.04, "c": 5.418, "beta": 117.98}, "sites": [["Am", "2a", 0, 0, 0], ["I", "4e", 0.4256, 0.1632, 0.759], ["O", "4e", 0.1423, 0.6327, 0.7206], ["O", "4e", 0.1872, 0.045, 0.3247], ["O", "4e", 0.44, 0.0653, 0.9125], ["O", "4e", 0.4047, 0.7185, 0.4216]], "relaxed_in": "r²SCAN+rVV10", "starting_structure": "a guess, made by putting other elements into another crystal's structure, with its cell estimated from like compounds, by learned potentials and a fit to DFT's volumes"}, "ground_state": {"method": "r²SCAN+rVV10", "program": "dft", "energy_above_hull_meV_per_atom": 16}, "notes_on_the_results": {"notes": ["By their coarse meshes of k-points, the list's energies can be several meV off.", "Spins are opposed in all of the Am–Am pairs at 4.20 Å and in all at 5.06 Å. The spins form alternating (120) layers, 3.4 Å apart.", "This is the lowest state found from 14 collinear starts. The list's distances and energies, per Am, are from rougher runs with fewer k-points, on the structure relaxed from parallel spins. With the full k-points, and relaxed only where that promised a gain, this state lies 1.4 meV per Am below parallel spins. Relaxing this order promised next to no gain, so its structure is the one to which the parallel start relaxed. The list leaves out further states, from −0.4 up.", "The ground state's band edges weren't searched for again with spin–orbit coupling, so its gap with that may be too wide."]}}